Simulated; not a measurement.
{"formula": "MgS", "space_group": "F-43m", "property": "an insulator's band gap by Slater's half-occupation idea, a semilocal stand-in for GW", "method": {"name": "the DFT-1/2 method, starting from the crystal as relaxed in r²SCAN", "program": "VASP 6.6.1; Quantum ESPRESSO 7.5 for the free atoms' tabulated potentials", "run_in": "PBEsol-1/2", "in_general": "Ferreira, Marques and Teles's method (2008) adds to PBEsol the change in an atom's potential on losing half an electron, cut off to give the widest gap. It is self-consistent, without spin–orbit coupling. Quantum ESPRESSO's atomic code gives that change in the potential, and VASP the levels. Our own scripts trim the change, add it to the PAW data, choose the shells and radii, and find the band edges.", "caveats": ["Its base functional and its rule for d shells were kept here partly because the alternatives overshot measured gaps further, and this crystal may have been among those compared."]}, "values": {"band_gap_in_PBEsol-1/2_in_eV": 5.35, "excess_of_the_least_direct_gap_over_the_band_gap_in_PBEsol-1/2_in_eV": 0}, "structure": {"cell": {"a": 5.663}, "sites": [["Mg", "4a", 0, 0, 0], ["S", "4c", 0.25, 0.25, 0.25]], "relaxed_in": "r²SCAN", "starting_structure": "a calculated one from the Open Quantum Materials Database"}, "notes_on_the_results": {"notes": ["Band gap in PBEsol-1/2, by VASP, on the structure that r²SCAN gave: 5.35 eV, direct, at Γ.", "In plain PBEsol, the valence top's projection on the atoms' orbitals is 97% S p. Half an electron was taken from S 3p.", "The radius was scanned on a coarser k-mesh, where plain PBEsol gives a gap of 3.29 eV. With S 3p's potential cut off at 1.57, 1.83 and 2.14 Å, the gap is 4.79, 5.28 and 5.27 eV, so 1.98 Å was taken, at the peak of a curve through those.", "With the correction, the projection is 98% S p at the valence top, and 63% S s and 37% Mg s at the conduction bottom. Only 37% of the bottom projects on the atoms' orbitals, so much of it lies outside their spheres, which those shares don't show.", "Band gap in r²SCAN itself, by our DFT code in the ground state: 4.14 eV, direct, at Γ."]}, "run_times": {"this_calculation": ["VASP, PBEsol-1/2 ground state and band-edge search, with the coarser runs that choose the correction (2 atoms, 6×6×6 k-mesh): 21 s on 16 vCPUs (Intel Xeon)."]}}